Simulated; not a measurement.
{"property": "adsorption energy", "adsorbate": "Br", "adsorbate_name": "bromine atom", "adsorbate_formula": "Br", "surface": "bare TiN(100)", "series": ["Adsorption of single atoms on bare TiN(100), changing the element", "Adsorption of Br on the metals, nitrides and oxides that meet in selective deposition, changing the surface"], "definition": "The energy of the slab with one adsorbate, less those of the relaxed clean slab and the free adsorbate, so that a negative one means binding. It has no zero-point, thermal or spin–orbit term.", "method": "Plane-wave PAW DFT in our DFT code, with a dipole correction and Gaussian smearing of 0.2 eV, extrapolated to none. r²SCAN+rVV10 relaxed the slabs at a cutoff of 570 eV with a shifted 2×2 mesh, and their energies are single points with a Γ-centred 3×3 mesh. rev-vdW-DF2, vdW-DF2 and RPBE each relaxed the lowest structure and its references again, with no search of its own (so a looser form may be lower in it) and with the slab scaled to its own lattice, at 510 eV (570 for vdW-DF2). VASP 6.6.1 repeated the main single points at 600 eV, from two starts of the spins and with a free moment. Its slabs had real-space projectors, and each of their starts began with a rough run in RPBE. The free adsorbate is in a box, at Γ with 0.01 eV of smearing. Our DFT code's cutoffs are the middle of a smooth edge, and its single points have its search for lower electronic states. The slab's runs have no spin, and that with the adsorbate was tested for a magnetic state.", "slab": "The slab was cut from the bulk crystal, with 4 atomic layers. The lowest 2 are held at the bulk's places. Its cell has 52 Ti and 52 N, and one adsorbate on one side, which is 0.86 per nm².", "search": "The learned potential PET-MAD with D3 and another learned potential proposed poses from 128 starts and 8 further moves. DFT took a few steps in 4 trials, and went on to relax 3. The search didn't look for reactions with the surface or for sites beneath it, which may lie lower. Starts were put in contact, so a barrier may lie between the gas and a structure here.", "known_errors": "Against 5 measured energies of small molecules on RuO₂, IrO₂ and TiN, r²SCAN+rVV10 failed our check. It missed them by 0.47 eV on average (41% of their mean), mostly binding too strongly. The other methods' errors in the energies were 31% in rev-vdW-DF2, 17% in vdW-DF2 and 36% in RPBE. None of those adsorbates had Br. Against the RPA on its own structures, on Cu, Ru, Mo and TiN, r²SCAN+rVV10 bound molecules more strongly by 0.42 eV on average (44%, in 38 cases), and atoms and radicals by 0.45 eV (12%, in 17). rev-vdW-DF2 did so by 21% and 13%. In 70 random cases, two searches that were at least as thorough as this one differed by over 0.05 eV in five (by up to 1.2 eV, or about 50%), and in a sixth only one of them found a minimum with the molecule whole. So a lower structure is missed in a few per cent or more. In 25 cases, 1.3 to 2 times the area moved the energy by 0.02 eV on average (1%), and 0.19 at most. On ten metallic faces two more held layers moved CO's and O's energies by 0.06 eV on average (2%), and by 0.13 at most. ", "adsorption_energy_eV": {"r²SCAN+rVV10": -3.78, "rev-vdW-DF2": -3.49, "vdW-DF2": -3.35, "RPBE": -3.11, "r²SCAN+rVV10 in VASP": -3.77}, "the_same_from_half_of_Br2_eV": {"r²SCAN+rVV10": -2.61, "rev-vdW-DF2": -2.25, "vdW-DF2": -2.3, "RPBE": -1.99, "r²SCAN+rVV10 in VASP": -2.61}, "in_r²SCAN+rVV10": {"geometry": {"about": "A bond here is a distance within 0.4 Å of the sum of two covalent radii, or 0.3 Å with H.", "binding": "It is bonded to 1 Ti of the surface.", "bonds_to_the_surface": {"adsorbate Br to surface Ti (which had 5 N among its neighbours)": {"ang": [2.54], "bond_index_ICOBI": [0.62]}}, "height_of_its_lowest_Br_over_the_outermost_N_and_Ti_ang": 2.66, "largest_move_in_the_slab_but_for_H_ang": {"Ti": 0.2}, "shortest_distance_to_its_periodic_images_ang": 10.77}, "parts_of_the_energy_eV": {"straining_the_slab": 0.39, "joining_the_two_in_those_shapes": -4.17}, "rVV10's_term_within_the_whole_eV": -0.15, "bader_charges_e": {"net_on_the_adsorbate's_atoms": -0.7, "at_its_closest_bonds_before_and_after": {"surface Ti (which had 5 N among its neighbours)": [1.84, 1.93]}}, "work_function_clean_and_covered_eV": [2.78, 3.83], "d_band_centre_of_the_clean_site_from_the_fermi_level_eV": {"Ti": 0.83}, "moments_muB": {"free_adsorbate": 1.0, "clean_slab": 0.0, "slab_with_the_adsorbate": 0.0, "of_which_on_the_adsorbate_by_hirshfeld": 0.0}, "vibrations": {"about": "Harmonic and unscaled. The slab is fixed but for atoms bonded to the adsorbate (unless 6.5 or more times as heavy as their partner), so some modes are partly the slab's. The zero-point change is with all of it fixed. The adsorbed list has only modes with over 12% of their kinetic energy on the adsorbate. Modes against the surface are rough, and those under 100 cm⁻¹ aren't listed.", "adsorbed_per_cm": [267], "change_of_zero_point_energy_on_adsorption_eV": 0.02}, "structure": {"about": "In Å, from the slab's nearest atom, with z along the outward normal.", "cell_ang": [[10.77, 0.0, 0.0], [0.0, 10.77, 0.0], [0.0, 0.0, 23.0]], "adsorbate": ["Br 0.00 0.00 2.54"], "nearest_atoms_of_the_slab": ["Ti 0.00 0.00 0.00", "N -2.09 -0.42 -0.09", "N -0.42 2.09 -0.09", "N 2.08 0.42 -0.09", "N 0.42 -2.09 -0.09", "Ti -2.48 1.65 -0.19", "Ti -1.65 -2.48 -0.19", "Ti 1.65 2.48 -0.19", "Ti 2.48 -1.65 -0.19", "N 0.00 0.00 -2.16"]}}, "as_the_other_functionals_relaxed_it": {"rev-vdW-DF2": {"lattice_longer_by_percent": 0.1, "bond_from_its_Br_to_Ti_ang": 2.54}, "vdW-DF2": {"lattice_longer_by_percent": 2.5, "bond_from_its_Br_to_Ti_ang": 2.58}, "RPBE": {"lattice_longer_by_percent": 1.2, "bond_from_its_Br_to_Ti_ang": 2.59}}, "orbital_levels_from_the_vacuum_eV": {"about": "An empty level within 1.2 eV of the vacuum is left out.", "r²SCAN+rVV10": {"free_adsorbate": {"highest_filled": -7.73, "lowest_empty": -6.78}}}, "runs_below": "They are those on the slab with its adsorbate, and any that ran out of memory. The references' had like inputs, and are left out with their warnings. The first steps were stopped after six on purpose, which our DFT code can call a failure.", "run_times": ["relaxations with a learned potential, and not DFT (105 atoms): 6 s on one shared H100.", "search for poses with the learned potential PET-MAD-S 1.6.0 and D3 (105 atoms): 254 s on 16 vCPUs (Intel Xeon).", "r²SCAN+rVV10 first steps from several poses in our DFT code (105 atoms): 700 s on 8 vCPUs (AMD EPYC).", "r²SCAN+rVV10 relaxation in our DFT code, 2 runs (105 atoms): 123 to 333 s each on 8 vCPUs (AMD EPYC).", "r²SCAN+rVV10 forces at displaced structures, for vibrations, in our DFT code, 2 runs (105 atoms): 647 to 1,071 s each on 8 vCPUs (AMD EPYC, Intel Xeon).", "r²SCAN+rVV10 single point in our DFT code (105 atoms): 928 s on 16 vCPUs (AMD EPYC).", "rev-vdW-DF2 relaxation in our DFT code (105 atoms): 73 s on 8 vCPUs (AMD EPYC).", "rev-vdW-DF2 single point in our DFT code (105 atoms): 124 s on 8 vCPUs (AMD EPYC).", "vdW-DF2 relaxation in our DFT code (105 atoms): 111 s on 8 vCPUs (AMD EPYC).", "vdW-DF2 single point in our DFT code (105 atoms): 174 s on 8 vCPUs (AMD EPYC).", "RPBE relaxation in our DFT code (105 atoms): 88 s on 8 vCPUs (AMD EPYC).", "RPBE single point in our DFT code (105 atoms): 84 s on 8 vCPUs (AMD EPYC)."]}